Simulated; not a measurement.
{"step": "Ru(CH3)Cp(CO)2* → Ru(cyclo[CCHCHCHCH])(CH3)(CO)2* + H*", "covered_by": "(Cp)*, 3 in the cell, or 1.9 a nm²", "abbreviations": {"Cp": "cyclopentadienyl, C5H5"}, "face": "Ru(0001)", "about": "Part of a network of reactions for the thermal atomic layer deposition of Ru on itself. The slab was cut from the crystal at rev-vdW-DF2's lattice (a = 2.711, c = 4.276 Å), and is 6.4 Å thick, with its lowest 50% of atoms held. In rev-vdW-DF2's tests of this slab with Cl, CO and an adatom, a finer k-mesh than the energies' moved an energy of adsorption by up to 0.01 eV (0.5%), a wider cell (where the site was the same) by 0.01 eV (0.6%), and more held layers by 0.07 eV (3.3%), where the percentages are of those energies' mean size.", "method": "Plane-wave PAW DFT in our DFT code. rev-vdW-DF2 made the structures and vibrations, from starts that learned potentials proposed, and r²SCAN+rVV10, optB88-vdW and RPBE are single points on those structures. optB88-vdW is close kin to rev-vdW-DF2, so their agreement shows little. RPBE has no dispersion, so it binds large fragments too weakly, to the slab and to each other. A star marks what is adsorbed. Energies are electronic, with no zero-point energy unless they say so. PET-MAD ran with D3 dispersion. The slab is Ru100, with its lowest 50 atoms held, in a cell of 1.59 nm² by 25 Å, with a dipole correction. Its k-mesh is 2×2 shifted for structures and 3×3 shifted for energies, which are extrapolated from a Gaussian smearing of 0.2 eV. Each energy had a search for lower electronic states. rev-vdW-DF2's also tested for a magnet, and the other methods have spin only where it found one. In a bond or a structure the slab's atoms are marked (s) and the layer's (l), and z is from the slab's highest atom under the layer alone. Atoms count as bonded within 1.22 times the sum of their covalent radii plus 0.1 Å, and hollows of different stacking aren't told apart. Wavenumbers are with the slab held still, so by the reduced mass the stretch of a bond to one of its atoms is too low, by up to about half where that atom is much the lighter. The layer is held still too, so the stretch of a heavy atom's bond to one of its light atoms can be several times too low. The layer's copies are spectators, and whatever the equation names is added to them. Every structure has that same count, which stay whole on the slab but are arranged anew, and its energy is taken against the layer alone, as its own search arranged it, which needn't be the lowest way. What is added can squeeze the spectators into the rest of a small cell, which can cost more than on a wide face at this coverage. Only a metal atom that is added, bare or in a complex, may bond to spectators, and not if one of its ligands is their like. Any other bond to one counts as another species, and so as another step. Whether such a layer would form, or last at a process's temperature, isn't tested here. Each reactant and product is at its lowest found, in a cell of its own with the whole layer. But Ru(CH3)Cp(CO)2* was sought by landing the free molecule, so a lower form may lie behind a barrier. A path may pass through such a form, and the values still count from the given one.", "the_layer_alone_in_rev-vdW-DF2": {"copies_by_their_bonds": {"C to 1 Ru (×5)": 3}}, "search": "The learned potential PET-MAD began 18 scans and 40 guesses with the bonds half made, tried tops in 64 further arrangements of the spectators, and refined the lowest. DFT tried 3 of its lowest paths, and a lower one may exist. Moves between sites, of the spectators too, are taken to be faster than the step.", "known_errors": ["Against 15 barriers of small molecules on Ru, Rh, Ir and NiAl, derived from measurements (three are those of functionals that match molecular beams, one of them RPBE), the mean absolute error was 0.41 eV (46% of the mean size) in rev-vdW-DF2, 0.50 (55%) in r²SCAN+rVV10, 0.35 (39%) in optB88-vdW and 0.16 (18%) in RPBE. On average rev-vdW-DF2 put the 7 from the gas 0.56 eV (77%) too low, the 5 splittings on the surface 0.29 eV (31%) too low and the 3 recombinations 0.28 eV (22%) too high. In rev-vdW-DF2, 29 differences between them of over 0.2 eV (0.87 on average) were 58% off, and 86% had the right sign. So rev-vdW-DF2 missed our pass mark (0.2 eV and 25%, with differences under 50% off and 85% right in sign). RPBE met it. Trends between faces are barely tested. No measured case had a halogen, a precursor or a large ligand, or was on Mo or a silicide.", "In all 26 whole reactions that were checked against tabulated enthalpies (of metal halides, carbonyls and RuO₄), all four methods put the way from the gaseous precursor to the film too far uphill, by a mean 1.6 to 1.9 eV a molecule (47% to 57% of the mean size). Their spread doesn't show this error, and how it's shared among the steps is unknown.", "That check is of clean faces. Among spectators only two values were checked, water's binding among O on Ru and CO's barrier to burning among O on Rh (with 0.44 of a layer, against the measured 0.5), and the mean absolute error was 0.18 eV (20% of the mean size) in rev-vdW-DF2, 0.33 (37%) in r²SCAN+rVV10, 0.18 (21%) in optB88-vdW and 0.27 (30%) in RPBE. These are too few for a pass.", "A lower arrangement may exist. A fragment that is no step's reactant has seldom had such a start.", "Of 161 random states and tops on covered faces, a search twice as long from another seed found one lower by over 0.1 eV for 29 (18%), by 1.12 eV at most, and only a higher one for 25. It found one for 1 of the 2 that had none.", "In 14 random cases with no spin in the narrower cells, VASP's r²SCAN+rVV10 gave the saddles' heights over their two ends within 0.008 eV of this program's on average (1.0% of their mean size), and 0.04 eV at worst."], "outcome": "The top is a saddle that was converged on DFT's forces, with a negative curvature along its mode. DFT relaxations from its two sides gave the structures before and after it. Those could stop at 0.05 eV/Å, so either may be a shelf and no true minimum.", "top_above_the_reactants_eV": {"covered": {"rev-vdW-DF2": 0.29, "r²SCAN+rVV10": 0.28, "optB88-vdW": 0.44, "RPBE": 0.55, "range": "0.27 eV, 69% of their mean size (0.16 eV without RPBE)"}}, "top_above_the_free_molecule_eV": {"covered": {"rev-vdW-DF2": -2.57, "r²SCAN+rVV10": -3.09, "optB88-vdW": -2.3, "RPBE": 0.67, "range": "3.76 eV, 174% of their mean size (0.79 eV without RPBE)", "signs": "differ, but only by RPBE's"}, "clean": {"rev-vdW-DF2": -2.64, "r²SCAN+rVV10": -3.15, "optB88-vdW": -2.34, "RPBE": -0.04}}, "rise_of_the_top_from_the_clean_face_eV": {"rev-vdW-DF2": 0.06, "r²SCAN+rVV10": 0.06, "optB88-vdW": 0.04, "RPBE": 0.71, "range": "0.67 eV, 308% of their mean size (0.02 eV without RPBE)", "signs": "agree"}, "entrance": "PET-MAD pressed the molecule through the layer onto the slab and lifted it off in several ways, and DFT relaxed only the highest point of the lowest one or two, with the height of its centre held and springs that keep its bonds from stretching far, which can raise it. A point whose layer then moved by over 0.8 Å is passed over, so the easiest way in may be lower. It lay 4.1 Å from the slab, and at -0.25 eV against the free molecule in rev-vdW-DF2. So no clear barrier over the gas was seen, but the potential may hide one further in.", "rates": {"about": "By transition-state theory, at kT/h over the highest in free energy of the top and the two sides, with no tunnelling, diffusion or count of equivalent paths. Where two fragments meet, a constant is per site, and is to be multiplied by both coverages. The adsorbate's atoms vibrate harmonically on a rigid slab, with imaginary modes and those under 50 cm⁻¹ raised to that, which understates the entropy of what is loosely bound. They leave out the layer's own vibrations and the entropy of its arrangements. The products apart have no energy here, so no rise to them is counted.", "°C": [200, 300, 400], "forward": {"rev-vdW-DF2_zero_point_change_to_the_top_eV": -0.16, "rev-vdW-DF2_prefactor_over_the_top_at_300_°C_per_s": "2.2e+12", "log10_rate_constant_per_s": {"rev-vdW-DF2": [10.9, 11.2, 11.5], "r²SCAN+rVV10": [11.0, 11.3, 11.5], "optB88-vdW": [9.4, 9.9, 10.4], "RPBE": [8.2, 9.0, 9.5], "range": [2.8, 2.3, 2.0], "range_without_RPBE": [1.6, 1.4, 1.1]}}, "from_the_gas": {"about": "Of an ideal gas that is trapped at every collision, and then either leaves or takes this step, on 15 sites a nm². It assumes a free way to where the path begins, which may be a ready hole in the layer, so the real chance may be orders of magnitude lower.", "collisions_per_site_and_s_at_10_Pa": [5200.0, 4800.0, 4400.0], "log10_chance_per_collision_if_the_way_in_is_free": {"rev-vdW-DF2": [0.0, 0.0, 0.0], "r²SCAN+rVV10": [0.0, 0.0, 0.0], "optB88-vdW": [0.0, 0.0, 0.0], "RPBE": [-12.8, -11.8, -11.0], "range": [12.8, 11.8, 11.0], "range_without_RPBE": [0.0, 0.0, 0.0]}}}, "in_rev-vdW-DF2": {"apart": {"Ru(CH3)Cp(CO)2*": "Ru to 3 Ru; C to 3 Ru (×2); O to 1 Ru (×2)", "H*": "H to 3 Ru"}, "along_the_path": {"before": {"eV_against_the_top_on_the_structures_mesh": -0.29, "parting_C6–H7_Å": 1.1, "bonded": "Ru to 3 Ru; C to 3 Ru (×2); O to 1 Ru (×2)"}, "top": {"eV_against_the_top_on_the_structures_mesh": 0.0, "parting_C6–H7_Å": 1.48, "bonded": "Ru to 3 Ru; C to 1 Ru; H to 1 Ru; C to 3 Ru (×2); O to 1 Ru (×2)"}, "after": {"eV_against_the_top_on_the_structures_mesh": -0.62, "parting_C6–H7_Å": 2.49, "bonded": "Ru to 3 Ru; C to 1 Ru; H to 3 Ru; C to 3 Ru (×2); O to 1 Ru (×2)"}}, "at_the_top": {"bonds_to_the_slab_Å": {"Ru1–Ru(s)": [2.76, 2.77, 2.83], "C6–Ru(s)": [2.11], "H7–Ru(s)": [1.67], "C16–Ru(s)": [2.17, 2.19, 2.25], "O17–Ru(s)": [2.17], "C18–Ru(s)": [2.16, 2.2, 2.26], "O19–Ru(s)": [2.16]}, "own_bonds_Å": {"Ru1–C2": 2.17, "Ru1–C6": 2.34, "Ru1–C8": 2.31, "C6–C8": 1.46, "Ru1–C10": 2.24, "C8–C10": 1.42, "Ru1–C12": 2.24, "C10–C12": 1.44, "Ru1–C14": 2.3, "C6–C14": 1.46, "C12–C14": 1.42, "Ru1–C16": 1.99, "C16–O17": 1.26, "Ru1–C18": 1.99, "C18–O19": 1.26}, "bader_charge_e": -1.33, "bader_charges_e": {"Ru1": 0.71, "C2": -0.15, "C6": -0.22, "C8": -0.1, "C10": -0.11, "C12": -0.1, "C14": -0.12, "C16": 0.34, "O17": -1.08, "C18": 0.34, "O19": -1.08}, "work_function_eV": {"the_layer_alone": 3.97, "with_it": 3.86}, "wavenumbers_cm-1": "837i 76 91 102 140 153 158 170 188 204 216 247 289 312 314 332 346 364 375 403 422 441 484 492 569 575 601 783 787 800 802 814 819 857 875 977 1023 1039 1089 1148 1169 1258 1327 1357 1368 1372 1383 1401 1424 1828 2944 3037 3045 3080 3099 3139 3151", "to_the_nearest_spectators_Å": ["O17–H(l) 2.16", "O19–H(l) 2.23", "C14–H(l) 2.39"], "structure_Å": "Ru1 0.00 0.00 2.28; C2 1.43 0.88 3.64; H3 0.91 1.63 4.25; H4 2.24 1.36 3.09; H5 1.85 0.08 4.27; C6 -2.03 -1.15 2.04; H7 -3.23 -1.79 1.47; C8 -1.10 -1.96 2.83; H9 -0.72 -2.93 2.53; C10 -0.71 -1.25 4.00; H11 -0.03 -1.60 4.77; C12 -1.42 0.01 4.00; H13 -1.37 0.77 4.77; C14 -2.23 0.05 2.84; H15 -2.85 0.90 2.54; C16 0.06 1.83 1.49; O17 -0.01 2.97 2.03; C18 1.67 -0.77 1.51; O19 2.67 -1.33 2.05; Ru(s) 0.20 -1.49 -0.04; Ru(s) -1.21 0.92 -0.04; Ru(s) 1.57 0.91 0.10; Ru(s) -2.49 -1.43 0.01; Ru(s) 0.18 3.29 -0.10; Ru(s) 2.93 -1.48 -0.09; H(l) 1.62 4.32 2.47; H(l) 3.05 -3.48 2.50; H(l) -4.56 -0.47 2.62"}}, "notes": ["In RPBE the reactant lies above the free molecule at this structure, so barriers and rates from that state mean little there."], "run_times": ["a search for a fragment's layers with the learned potential PET-MAD (180 atoms): 3,117 s on 16 vCPUs (AMD EPYC).", "anneals by molecular dynamics, and relaxations with a learned potential, and not DFT (130 atoms): 112 s on one shared H100.", "relaxations with a learned potential, and not DFT (130 atoms): 1 s on one shared H100.", "rev-vdW-DF2 relaxation of a slab in our DFT code, 4 runs (130 atoms): 353 to 556 s each on 16 vCPUs (AMD EPYC).", "rev-vdW-DF2 single point on a slab in our DFT code, with a search for lower electronic states, 3 runs (130 to 149 atoms): 96 to 970 s each on 16 vCPUs (AMD EPYC).", "a search for a fragment's poses with the learned potential PET-MAD (119 atoms): 1,992 s on 16 vCPUs (Intel Xeon).", "a search for a step's saddles with the learned potential PET-MAD, 2 runs (119 to 149 atoms): 722 to 1,815 s each on 16 vCPUs (AMD EPYC, Intel Xeon).", "a search for a fragment's poses among spectators with the learned potential PET-MAD (149 atoms): 1,845 s on 16 vCPUs (AMD EPYC).", "rev-vdW-DF2 search for a saddle and its ends in our DFT code, with the learned potential PET-MAD choosing the steps (149 atoms): 2,279 s on 16 vCPUs (AMD EPYC).", "r²SCAN+rVV10 single point on a slab in our DFT code, with a search for lower electronic states, 2 runs (130 to 149 atoms): 556 to 1,261 s each on 16 vCPUs (Intel Xeon).", "optB88-vdW single point on a slab in our DFT code, with a search for lower electronic states, 2 runs (130 to 149 atoms): 99 to 236 s each on 16 vCPUs (AMD EPYC, Intel Xeon).", "RPBE single point on a slab in our DFT code, with a search for lower electronic states, 2 runs (130 to 149 atoms): 92 to 98 s each on 16 vCPUs (AMD EPYC).", "rev-vdW-DF2 force constants of an adsorbate by finite differences in our DFT code, 4 runs (149 atoms): 968 to 1,654 s each on 16 vCPUs (AMD EPYC, Intel Xeon)."]}